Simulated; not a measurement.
{"formula": "MnZn6", "space_group": "R-3m", "property": "orbital make-up of the electronic states", "method": {"name": "r²SCAN, with Löwdin's projections of the states", "program": "our DFT code", "known_error": "In our tests on 61 crystals, our DFT code and VASP agreed within 0.05 eV on a centre and 1 point on a share nine times in ten, but another choice of orbitals often changes a share by 10 to 60% of itself, and typically moves a centre by 0.1 eV, or by 0.3 for an early metal's d and 0.7 for a metal's p."}, "notes": ["Our DFT code projects the states on free atoms' orbitals, made orthogonal by Löwdin's method, and our own script averages over energy, so counts and shares are approximate.", "A shell's centre is the mean energy of the middle 80% of its filled states, over all its element's atoms, and its marks are the means around their 10% and 90% points. Its count includes its share of the bonds, so a formally empty shell has one too.", "In our tests against measurement (in arXiv:1505.05245 and arXiv:2007.11150), r²SCAN put the d states of Zn and Cd 1.6 to 3.2 eV too high.", "Energies are from the Fermi level, and states are counted down to −12 eV, or −17 for Zn 3d. A shell may have gaps between its marks, so its centre is a mean and needn't be a level. Weight in a distant band can pull a mark far out, and the centre too.", "Densities of states are of both spins, and are converged to about 5%, except beside narrow peaks and in dips. Those at the Fermi level are averaged over about 0.1 eV, so beside a steep edge they take in its tail.", "The remaining notes are on the crystal's structure and ground state.", "r²SCAN can give a metal moments that are too large, or that the real one lacks, and can choose the wrong order."], "caution": "Some of these results are doubtful; see the notes after them.", "values": {"filled_shells": {"Mn 3d": {"electrons_per_atom": 5.9, "centre_eV": -2.98, "lower_mark_eV": -4.7, "upper_mark_eV": -1.0}, "Zn 3d": {"electrons_per_atom": 10.0, "centre_eV": -7.72, "lower_mark_eV": -8.4, "upper_mark_eV": -7.1}}, "states_at_the_fermi_level_per_eV_per_atom": 0.26, "mean_states_per_eV_per_atom_in_ranges_from_the_fermi_level": {"−1.5 to 0 eV": 0.34, "−0.3 to 0 eV": 0.3, "0 to 0.3 eV": 0.24, "0 to 1.5 eV": 0.34}, "shares_at_the_fermi_level_percent": {"Mn 3d": 31, "Zn 3d": 2, "the rest": 67}, "states_at_the_fermi_level_per_eV_per_atom_of_its_element": {"Mn 3d": 0.58, "Zn 3d": 0.006}}, "structure": {"cell": {"a": 4.205, "c": 20.365}, "sites": [["Mn", "3a", 0, 0, 0], ["Zn", "6c", 0, 0, 0.1302], ["Zn", "6c", 0, 0, 0.2543], ["Zn", "6c", 0, 0, 0.386]], "relaxed_in": "r²SCAN", "starting_structure": "a calculated one from the Alexandria database"}, "ground_state": {"method": "r²SCAN", "program": "our DFT code", "energy_above_hull_meV_per_atom": 12, "magnetic_order": "antiferromagnetic"}, "notes_on_the_results": {"notes": ["Within 1.5 eV of the Fermi level the density of states, per eV and atom and averaged over about 0.1 eV, is highest (0.62) at +1.40 eV. Within 1.5 eV of the Fermi level it is lowest (0.23) at +0.15 eV.", "The rest of the states lies in shells that aren't named, such as most elements' outer s, or in no orbital, as between the atoms. At the Fermi level it is so large that the named shells are a poor description. Most metals' empty p shells aren't projected on, so their neighbours' counts and shares take in part of that weight."]}, "run_times": {"this_property": ["Our DFT code, r²SCAN single point with density of states (14 atoms, 10×10×10 k-mesh, 18×18×18 k-mesh for the density of states, spin-polarised): 77 s on 16 vCPUs (AMD EPYC)."]}}